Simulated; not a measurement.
{"formula": "BiSBr", "space_group": "Pnma", "property": "Bader charges", "method": {"name": "r²SCAN+rVV10, with Bader's analysis of the density", "program": "our DFT code", "known_error": "In our tests on over 100 crystals, our DFT code's and VASP's mean charges of an element differed by 0.01 e in the median, and by about 0.3 e at most, in perchlorates, where our DFT code's match a calculation with all the electrons."}, "notes": ["A Bader charge is not an oxidation state: in a salt it's usually smaller, and in an alloy it also counts how the atoms share the space.", "Our own script averages the atoms' charges, and gives any maximum of the density on a bond between two like atoms of a non-metal or metalloid to those atoms.", "The values leave out spin–orbit coupling.", "The remaining notes are on the crystal's structure and ground state.", "A crystal with this formula and space group has been made, but this one began from another, predicted structure, and needn't have the same arrangement of atoms.", "Without spin–orbit coupling, the gap in r²SCAN+rVV10 of a compound of Pb, Bi or Po can be far wider than the real one, as it is in PbTe and Bi₂Te₃.", "With spin–orbit coupling a gap in r²SCAN+rVV10 is usually too narrow, so it needn't be nearer the real one than the gap without."], "caution": "The crystal's structure or ground state is in some doubt; see the notes after the results.", "values": {"mean_charges_e": {"Bi": 1.41, "S": -0.85, "Br": -0.57}, "mean_basin_volumes_Å3": {"Bi": 23.1, "S": 28.8, "Br": 35.1}}, "structure": {"cell": {"a": 10.995, "b": 4.104, "c": 7.745}, "sites": [["Bi", "4c", 0.1399, 0.25, 0.0953], ["S", "4c", 0.3996, 0.25, 0.3702], ["Br", "4c", 0.3838, 0.25, 0.8812]], "relaxed_in": "r²SCAN+rVV10", "starting_structure": "a calculated one from the Open Quantum Materials Database"}, "ground_state": {"method": "r²SCAN+rVV10", "program": "our DFT code", "energy_above_hull_meV_per_atom": 16, "magnetic_order": "none"}, "notes_on_the_results": {"notes": ["The remaining notes are on the crystal's structure and ground state.", "The crystal's relaxation moved far from the starting structure.", "The crystal lies 16 meV per atom above another structure of this formula, one from the Materials Project in space group Pnma too but with its atoms arranged differently."]}, "run_times": {"this_property": ["Our DFT code, r²SCAN+rVV10 single point with Bader charges (12 atoms, 120 k-points): 41 s on 4 vCPUs (Intel Xeon)."]}}